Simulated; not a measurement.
{"formula": "HfVAl2", "space_group": "P4/mmm", "property": "relaxed structure and formation energy", "method": {"name": "r²SCAN", "program": "dft", "known_error": "On magnetic metals in our tests, it missed measured formation enthalpies by 0.08 eV per atom and volumes by 2% on average. Its competing phases and elements may have used any of our builds. Put on one zero, their energies agreed within 0.13 meV per atom in nine of ten, but about one magnetic run in fifty ended in another state."}, "notes": ["A learned potential took the relaxation's first steps, and DFT finished it. No distortion of lower symmetry was looked for, except any that an order of spins or orbitals brings, so the crystal may be unstable against one.", "The values with spin–orbit coupling rest on a further run, with no atom moved and the spins started along c. All the others leave it out.", "The hull is built from a list of measured and predicted phases of these elements, in the same method. Most of those were relaxed by a learned potential and then loosely by DFT, which in a few left the potential's cell as it was.", "In our tests the cohesive energies of 22 transition metals missed by 0.4 eV per atom on average, and a compound carries its elements' errors in proportion.", "The states at the Fermi level are averaged over about 0.1 eV.", "The formation energy is relative to hcp Hf, bcc V and fcc Al.", "Our list of phases has no other structure of this formula, so none was compared.", "r²SCAN can give a metal moments that are too large, or that the real one lacks, and can choose the wrong order."], "values": {"formation_energy_eV_per_atom": -0.33, "energy_above_hull_meV_per_atom": 114, "cohesive_energy_eV_per_atom": 4.88, "band_gap_eV": 0.0, "states_at_fermi_level_per_eV_per_atom": 0.44, "unenhanced_sommerfeld_coefficient_mJ_per_K2_per_mol_of_atoms": 1.03, "density_g_per_cm3": 7.07, "volume_Å3_per_atom": 16.65, "magnetic_order": "antiferromagnetic", "kind_of_order_is_decided_in_this_method": true, "net_moment_μB_per_formula_unit": 0.0, "formation_energy_with_spin_orbit_eV_per_atom": -0.331, "band_gap_with_spin_orbit_eV": 0.0, "states_at_fermi_level_with_spin_orbit_per_eV_per_atom": 0.44, "dimensions_of_bonding": 3, "is_polar": false, "nearest_neighbours_Å": {"Al–Al": 2.85, "Hf–V": 2.85}, "neighbours": {"Hf": "4 V at 2.85 Å and 8 Al at 2.88 Å [cuboctahedron]", "V": "4 Hf at 2.85 Å and 8 Al at 2.88 Å [cuboctahedron]", "Al": "4 Al at 2.85 Å, 4 Hf at 2.88 Å and 4 V at 2.88 Å [cuboctahedron]"}, "lowest_mixture_of_other_formulas": [{"formula": "HfAl2", "space_group": "P6_3/mmc", "share_of_atoms": 0.375, "formation_energy_eV_per_atom": -0.512, "structure_is_from": "the Materials Project"}, {"formula": "Hf2VAl3", "space_group": "R-3m", "share_of_atoms": 0.375, "formation_energy_eV_per_atom": -0.486, "structure_is_from": "Alexandria"}, {"formula": "V3Al", "space_group": "Fm-3m", "share_of_atoms": 0.25, "formation_energy_eV_per_atom": -0.278, "structure_is_from": "our own calculations"}], "energy_above_that_mixture_meV_per_atom": 114}, "structure": {"cell": {"a": 4.028, "c": 4.104}, "sites": [["Hf", "1a", 0, 0, 0], ["V", "1c", 0.5, 0.5, 0], ["Al", "2e", 0, 0.5, 0.5]], "relaxed_in": "r²SCAN", "before_relaxation": {"source": "a calculated one from the Alexandria database", "space_group": "P4/mmm", "cell": {"a": 3.994, "c": 4.169}, "sites": [["Hf", "1a", 0, 0, 0], ["V", "1c", 0.5, 0.5, 0], ["Al", "2e", 0, 0.5, 0.5]]}}, "run_times": {"relaxation_and_ground_state": ["The learned potential PET-OMat, first guess at the structure, which DFT may not use (4 atoms): 8 s on 4 vCPUs (AMD EPYC).", "r²SCAN single point, 13 runs: from 3 s (4 atoms, 686 k-points, light settings) to 17 s (4 atoms, 768 k-points, spin-polarised, light settings) on 4 vCPUs, summing to 2.1 min.", "r²SCAN relaxation, 2 runs (4 atoms, 588 k-points): 9 s (4 steps) and 9 s (spin-polarised, 5 steps) on 4 vCPUs.", "r²SCAN relaxation, 4 runs: from 6 s (4 atoms, 3,136 k-points, 4 steps) to 24 s (4 atoms, 3,136 k-points, spin-polarised, 5 steps) on 16 vCPUs, summing to 52 s.", "r²SCAN single point with band energies (8 atoms, 648 k-points, bands at 160 k-points, spin-polarised): 7 s on 16 vCPUs (AMD EPYC).", "r²SCAN single point with density of states (8 atoms, 128 k-points, 1,024-point k-mesh for the density of states, spin-polarised): 14 s on 4 vCPUs (AMD EPYC).", "r²SCAN+SOC single point with density of states (8 atoms, 128 k-points, 1,024-point k-mesh for the density of states): 13 s on 16 vCPUs (AMD EPYC).", "Together these used 30 vCPU-minutes."]}}